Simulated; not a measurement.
{"formula": "BaRh2Ge2", "space_group": "I4/mmm", "property": "surface energy and work function", "of": {"face": "(1 0 1)", "termination": "half a plane of Ba, with Rh at 0.99 Å beneath it as cut"}, "method": {"name": "r²SCAN on a slab", "program": "dft", "known_error": "In our r²SCAN tests, work functions were 0.2 eV too low on average and up to 0.7 (37 faces of 16 crystals), and five elements' mean surface energies within 21% of measurement; compounds' are untested."}, "notes": ["Those differ slightly, which adds to the error of any difference between the runs, and can by itself fail a check.", "The surface stress is rough: in our test on one face of a metal, it went from 0.8 to 1.9 N/m with the mesh and the thickness.", "The cut leaves half of one plane on each side, and a face that ends in a whole plane can have very different values.", "The slab is bare and stoichiometric. A learned potential (PET-OMat) chose its cut and starting positions, from which r²SCAN relaxed it. A reconstruction may have been missed, and no other thickness was tried."], "caution": "The crystal's structure or ground state is in some doubt; see the notes after the results.", "structure": {"cell": {"a": 4.186, "c": 12.213}, "sites": [["Ba", "2a", 0, 0, 0], ["Rh", "4d", 0, 0.5, 0.25], ["Ge", "4e", 0, 0, 0.3513]], "relaxed_in": "r²SCAN", "starting_structure": "a calculated one from the Materials Project", "slab": {"atoms": 40, "thickness_A": 15.8, "surface_cell": {"a": 6.79, "b": 8.37, "gamma": 72.0}}}, "values": {"surface_energy_J_per_m2": 1.27, "work_function_eV": 2.6, "tensile_surface_stress_averaged_over_directions_N_per_m": 0.5, "outer_atoms_move_out_from_slab_middle_A": {"Ba": -0.14}}, "ground_state": {"method": "r²SCAN", "program": "dft", "energy_above_hull_meV_per_atom": 0, "magnetic_order": "none"}, "notes_on_the_results": {"notes": ["The cut breaks 14.8 Ba–Ge (3.47 Å), 14.8 Ba–Rh (3.70 Å), 7.4 Ba–Ba (4.19 Å), 7.4 Rh–Ge (2.43 Å) and 7.4 Rh–Rh (2.96 Å) bonds per nm², for the two new faces together.", "Another cut of this face gives 1.27 J/m².", "The remaining notes are on the crystal's structure and ground state.", "Learned potentials relaxed some other structures of this formula and put them higher, and DFT didn't calculate them, so one may still be lower."]}, "run_times": {"this_property": ["The learned potential PET-OMat, first guess at the structure, which DFT may not use (5 atoms): 10 s on 4 vCPUs (AMD EPYC).", "The learned potential PET-OMat, screening and relaxations of candidate slabs, 3 runs (at most 112 atoms): from 34 s (1 face) to 1.8 min (12 faces) on 16 vCPUs, summing to 3.0 min.", "r²SCAN relaxation in a fixed cell, 4 runs (cell with vacuum): from 38 s (20 atoms, 81 k-points, 5 steps) to 1.7 min (40 atoms, 30 k-points, 5 steps) on 16 vCPUs (AMD EPYC), summing to 4.0 min.", "r²SCAN single point (30 atoms, 100 k-points, cell with vacuum): 95 s on 16 vCPUs (AMD EPYC).", "r²SCAN single point, 5 runs: from 32 s (10 atoms, 1,100 k-points) to 1.7 min (40 atoms, 56 k-points, cell with vacuum) on 16 vCPUs (AMD EPYC), summing to 4.4 min.", "r²SCAN single point, 2 runs (5 atoms): 80 s (1,794 k-points) and 85 s (1,768 k-points) on 4 vCPUs (AMD EPYC).", "Together these used 3.7 vCPU-hours.", "These runs were for 4 cuts of its faces together."]}}